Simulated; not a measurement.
{"formula": "NbNiRuIr", "space_group": "Pmmm", "property": "electric field gradients and quadrupole couplings", "method": {"name": "r²SCAN", "program": "our DFT code", "known_error": "These runs use's own PAW data, which differ from the ground state's."}, "notes": ["The gradients are for atoms at rest. Vzz is the tensor's principal value of largest size. A coupling is the size of eQVzz/h, for the isotope's tabulated quadrupole moment Q (Stone, IAEA, INDC(NDS)-0833, 2021).", "Spin–orbit coupling is left out, which can move the gradients at and beside Ir. In our tests it moved some heavy elements' by next to nothing, and Bi's in Bi₂Se₃ by over half."], "caution": "Some of these results are doubtful; see the notes after them.", "values": {"sites": {"Nb": {"Vzz_1e21_V_per_m2": 2.05, "asymmetry": 0.84, "isotope": "93Nb", "quadrupole_coupling_size_MHz": 15.9, "highest_NQR_line_MHz": 2.49}, "Ni": {"Vzz_1e21_V_per_m2": -1.02, "asymmetry": 0.27, "isotope": "61Ni", "quadrupole_coupling_size_MHz": 4.01, "highest_NQR_line_MHz": 2.03}, "Ru": {"Vzz_1e21_V_per_m2": 5.74, "asymmetry": 0.4, "isotope": "101Ru", "quadrupole_coupling_size_MHz": 63.8, "highest_NQR_line_MHz": 18.6}, "Ir": {"Vzz_1e21_V_per_m2": 11.9, "asymmetry": 0.23, "Vzz_axis": "along a", "isotope": "191Ir", "quadrupole_coupling_size_MHz": 235, "highest_NQR_line_MHz": 119}}}, "structure": {"cell": {"a": 3.695, "b": 3.826, "c": 3.917}, "sites": [["Nb", "1a", 0, 0, 0], ["Ni", "1g", 0, 0.5, 0.5], ["Ru", "1f", 0.5, 0.5, 0], ["Ir", "1d", 0.5, 0, 0.5]], "relaxed_in": "r²SCAN", "starting_structure": "a calculated one from the Alexandria database"}, "ground_state": {"method": "r²SCAN", "program": "our DFT code", "energy_above_hull_meV_per_atom": 7, "magnetic_order": "none"}, "notes_on_the_results": {"notes": ["By Löwdin's projections in our DFT code, Ir's d orbitals hold 7.92 electrons, and dxy + dx²−y² − (dxz + dyz)/2 − dz² is −0.04, with z along the axis of Vzz. These counts move charge from anions to cations, so they compare only between sites with like neighbours, and to about 0.03 electron. A positive imbalance makes Vzz more positive, but uneven p orbitals, which aren't counted, often outweigh it.", "The gradient at Ir is less sure than the known error says.", "The gradient at Ni is less sure than the known error says. In our repeats of gradients over 0.3 × 10²¹ V/m² that passed our other checks, our DFT code's and VASP's sizes differed by over a quarter at 17 of 48 sites of Ni, against 4% of the sites of most other elements.", "At Nb, Ni and Ru, a coarser mesh of k-points may change the gradient by up to a quarter, or by 0.04 × 10²¹ V/m² where it is small.", "Where the asymmetry is near 1, Vzz's sign and axis say little."]}, "run_times": {"this_property": ["Our DFT code, r²SCAN single point with electric field gradients (4 atoms, 17,640 k-points): 12 min on 4 vCPUs (Intel Xeon).", "Our DFT code, r²SCAN single point with electric field gradients on a coarser k-mesh as a check (4 atoms, 7,072 k-points): 37 s on 4 vCPUs (Intel Xeon).", "Our DFT code, r²SCAN single point (4 atoms, 3,744 k-points): 33 s on 4 vCPUs (Intel Xeon).", "Together these used 51 vCPU-minutes."]}}